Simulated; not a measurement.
{"series": "Responses to fields and strains: HfO2 with 2 Y on cation sites and 1 anion vacancy, in a cell of 32 formula units, as a (111) film", "what_changes": "the strain", "about": "These values are gathered from the members' own records, and the series may have further members that aren't given here. A pair of members is compared in the methods that have both. The methods disagree on it if two put it in opposite orders, each by more than any stated margin, and it's otherwise too close to tell if one is within that margin. Signs are counted likewise. A percentage is null where the mean size is within the margin. Agreement between methods doesn't show that they're right.", "quantities": [{"quantity": "the polar phase's static permittivity normal to the film", "methods_and_checks": ["DFT, for one domain at 0 K, from structures that the learned potential PET-MAD proposed. Each functional has its own relaxations. Against measurements, the static permittivity of stress-free cells in r²SCAN+rVV10 had errors of −31 to +145% (8 values) in HfO2 and its alloys and −11 to +27% (6 values) in ZrO2 and its alloys."], "members": [{"member": "-3%", "r²SCAN+rVV10": 21.6, "r²SCAN": 22.4, "PBEsol": 23.0, "LDA": 21.7}, {"member": "-2%", "r²SCAN+rVV10": 21.1, "r²SCAN": 21.8, "PBEsol": 22.4, "LDA": 21.2}, {"member": "-1%", "r²SCAN+rVV10": 20.8, "r²SCAN": 21.5, "PBEsol": 22.1, "LDA": 21.0}, {"member": "0%", "r²SCAN+rVV10": 20.8, "r²SCAN": 21.5, "PBEsol": 22.1, "LDA": 21.0}, {"member": "1%", "r²SCAN+rVV10": 21.2, "r²SCAN": 21.8, "PBEsol": 22.5, "LDA": 21.5}, {"member": "2%", "r²SCAN+rVV10": 22.3, "r²SCAN": 23.2, "PBEsol": 23.8, "LDA": 22.7}, {"member": "3%", "r²SCAN+rVV10": 24.7, "r²SCAN": 26.5, "PBEsol": 26.6, "LDA": 24.7}], "agreement": {"margin": 0.2, "all methods": {"on_each_member's_sign": {"agree": 7, "disagree": 0}, "on_each_pair's_order": {"agree": 16, "disagree": 0, "too_close_to_tell": 5}}, "r²SCAN against r²SCAN+rVV10": {"on_each_member's_sign": {"agree": 7, "disagree": 0}, "on_each_pair's_order": {"agree": 19, "disagree": 0, "too_close_to_tell": 2}, "mean_difference": 0.886, "mean_absolute_difference_as_percent_of_the_mean_size": 4.1, "mean_absolute_difference_in_changes_between_members_as_percent_of_their_mean_size": 27.0}, "PBEsol against r²SCAN+rVV10": {"on_each_member's_sign": {"agree": 7, "disagree": 0}, "on_each_pair's_order": {"agree": 19, "disagree": 0, "too_close_to_tell": 2}, "mean_difference": 1.43, "mean_absolute_difference_as_percent_of_the_mean_size": 6.6, "mean_absolute_difference_in_changes_between_members_as_percent_of_their_mean_size": 15.1}, "LDA against r²SCAN+rVV10": {"on_each_member's_sign": {"agree": 7, "disagree": 0}, "on_each_pair's_order": {"agree": 16, "disagree": 0, "too_close_to_tell": 5}, "mean_difference": 0.186, "mean_absolute_difference_as_percent_of_the_mean_size": 0.9, "mean_absolute_difference_in_changes_between_members_as_percent_of_their_mean_size": 11.2}}}, {"quantity": "the polar phase's e33, in C/m²", "methods_and_checks": ["DFT, for one domain at 0 K, from structures that the learned potential PET-MAD proposed. Each functional has its own relaxations. Signs are for an axis along the polarisation, as counted from the fluorite structure. This quantity wasn't checked against measurements in HfO2 or ZrO2."], "members": [{"member": "-3%", "r²SCAN+rVV10": -1.99, "r²SCAN": -1.7, "PBEsol": -1.89, "LDA": -2.21}, {"member": "-2%", "r²SCAN+rVV10": -1.63, "r²SCAN": -1.41, "PBEsol": -1.54, "LDA": -1.78}, {"member": "-1%", "r²SCAN+rVV10": -1.42, "r²SCAN": -1.24, "PBEsol": -1.33, "LDA": -1.52}, {"member": "0%", "r²SCAN+rVV10": -1.28, "r²SCAN": -1.15, "PBEsol": -1.2, "LDA": -1.34}, {"member": "1%", "r²SCAN+rVV10": -1.24, "r²SCAN": -1.18, "PBEsol": -1.16, "LDA": -1.23}, {"member": "2%", "r²SCAN+rVV10": -1.38, "r²SCAN": -1.51, "PBEsol": -1.3, "LDA": -1.24}, {"member": "3%", "r²SCAN+rVV10": -2.06, "r²SCAN": -2.96, "PBEsol": -2.08, "LDA": -1.62}], "agreement": {"margin": 0.015, "all methods": {"on_each_member's_sign": {"agree": 7, "disagree": 0}, "on_each_pair's_order": {"agree": 14, "disagree": 6, "too_close_to_tell": 1}}, "r²SCAN against r²SCAN+rVV10": {"on_each_member's_sign": {"agree": 7, "disagree": 0}, "on_each_pair's_order": {"agree": 18, "disagree": 3}, "mean_difference": -0.0214, "mean_absolute_difference_as_percent_of_the_mean_size": 17.4, "mean_absolute_difference_in_changes_between_members_as_percent_of_their_mean_size": 106.3}, "PBEsol against r²SCAN+rVV10": {"on_each_member's_sign": {"agree": 7, "disagree": 0}, "on_each_pair's_order": {"agree": 21, "disagree": 0}, "mean_difference": 0.0714, "mean_absolute_difference_as_percent_of_the_mean_size": 4.9, "mean_absolute_difference_in_changes_between_members_as_percent_of_their_mean_size": 9.4}, "LDA against r²SCAN+rVV10": {"on_each_member's_sign": {"agree": 7, "disagree": 0}, "on_each_pair's_order": {"agree": 17, "disagree": 3, "too_close_to_tell": 1}, "mean_difference": 0.00857, "mean_absolute_difference_as_percent_of_the_mean_size": 10.2, "mean_absolute_difference_in_changes_between_members_as_percent_of_their_mean_size": 64.6}}}, {"quantity": "the polar phase's d33 with its plane clamped, in pm/V", "methods_and_checks": ["DFT, for one domain at 0 K, from structures that the learned potential PET-MAD proposed. Each functional has its own relaxations. Signs are for an axis along the polarisation, as counted from the fluorite structure. This quantity wasn't checked against measurements in HfO2 or ZrO2."], "members": [{"member": "-3%", "r²SCAN+rVV10": -3.76, "r²SCAN": -4.15, "PBEsol": -3.78, "LDA": -3.3}, {"member": "-2%", "r²SCAN+rVV10": -2.88, "r²SCAN": -3.09, "PBEsol": -2.84, "LDA": -2.48}, {"member": "-1%", "r²SCAN+rVV10": -2.29, "r²SCAN": -2.45, "PBEsol": -2.22, "LDA": -1.91}, {"member": "0%", "r²SCAN+rVV10": -1.76, "r²SCAN": -1.91, "PBEsol": -1.65, "LDA": -1.35}, {"member": "1%", "r²SCAN+rVV10": -1.13, "r²SCAN": -1.28, "PBEsol": -0.94, "LDA": -0.61}, {"member": "2%", "r²SCAN+rVV10": -0.1, "r²SCAN": -0.29, "PBEsol": 0.28, "LDA": 0.71}, {"member": "3%", "r²SCAN+rVV10": 0.95, "r²SCAN": 0.65, "PBEsol": 1.44, "LDA": 1.99}], "agreement": {"margin": 0.05, "all methods": {"on_each_member's_sign": {"agree": 6, "disagree": 1}, "on_each_pair's_order": {"agree": 21, "disagree": 0}}, "r²SCAN against r²SCAN+rVV10": {"on_each_member's_sign": {"agree": 7, "disagree": 0}, "on_each_pair's_order": {"agree": 21, "disagree": 0}, "mean_difference": -0.221, "mean_absolute_difference_as_percent_of_the_mean_size": 12.0, "mean_absolute_difference_in_changes_between_members_as_percent_of_their_mean_size": 5.1}, "PBEsol against r²SCAN+rVV10": {"on_each_member's_sign": {"agree": 6, "disagree": 1}, "on_each_pair's_order": {"agree": 21, "disagree": 0}, "mean_difference": 0.18, "mean_absolute_difference_as_percent_of_the_mean_size": 10.1, "mean_absolute_difference_in_changes_between_members_as_percent_of_their_mean_size": 11.2}, "LDA against r²SCAN+rVV10": {"on_each_member's_sign": {"agree": 6, "disagree": 1}, "on_each_pair's_order": {"agree": 21, "disagree": 0}, "mean_difference": 0.574, "mean_absolute_difference_as_percent_of_the_mean_size": 31.2, "mean_absolute_difference_in_changes_between_members_as_percent_of_their_mean_size": 14.0}}}, {"quantity": "the tetragonal phase's static permittivity normal to the film, with its fourfold axis at about 55° to the film's normal", "methods_and_checks": ["DFT, for one domain at 0 K, from structures that the learned potential PET-MAD proposed. Each functional has its own relaxations. Against measurements, the static permittivity of stress-free cells in r²SCAN+rVV10 had errors of −31 to +145% (8 values) in HfO2 and its alloys and −11 to +27% (6 values) in ZrO2 and its alloys."], "members": [{"member": "-3%", "note": "In every method the tetragonal cell has distorted with the cell's own period, and only 4 to 11% of the Hf and Zr that could have eight bonds keep them. That can halve its permittivity.", "r²SCAN+rVV10": 24.1, "r²SCAN": 20.2, "PBEsol": 20.0, "LDA": 25.1}, {"member": "-2%", "note": "In every method the tetragonal cell has distorted with the cell's own period, and only 38 to 76% of the Hf and Zr that could have eight bonds keep them. That can halve its permittivity.", "r²SCAN+rVV10": 28.4, "r²SCAN": 26.2, "PBEsol": 27.7, "LDA": 42.3}, {"member": "-1%", "note": "In every method the tetragonal cell has distorted with the cell's own period, and only 50 to 61% of the Hf and Zr that could have eight bonds keep them. That can halve its permittivity.", "r²SCAN+rVV10": 28.7, "r²SCAN": 29.7, "PBEsol": 30.4, "LDA": 29.7}, {"member": "0%", "note": "In r²SCAN+rVV10, r²SCAN and PBEsol the tetragonal cell has distorted with the cell's own period, and only 53 to 72% of the Hf and Zr that could have eight bonds keep them. That can halve its permittivity.", "r²SCAN+rVV10": 38.4, "r²SCAN": 41.2, "PBEsol": 40.7, "LDA": 32.6}, {"member": "1%", "note": "In every method the tetragonal cell has distorted with the cell's own period, and only 53 to 61% of the Hf and Zr that could have eight bonds keep them. That can halve its permittivity.", "r²SCAN+rVV10": 30.5, "r²SCAN": 31.1, "PBEsol": 32.3, "LDA": 29.7}, {"member": "2%", "note": "In every method the tetragonal cell has distorted with the cell's own period, and only 23 to 27% of the Hf and Zr that could have eight bonds keep them. That can halve its permittivity.", "r²SCAN+rVV10": 23.9, "r²SCAN": 25.2, "PBEsol": 25.1, "LDA": 23.3}, {"member": "3%", "note": "In every method the tetragonal cell has distorted with the cell's own period, and only 19 to 23% of the Hf and Zr that could have eight bonds keep them. That can halve its permittivity.", "r²SCAN+rVV10": 22.6, "r²SCAN": 23.6, "PBEsol": 24.0, "LDA": 22.0}], "agreement": {"margin": 0.3, "all methods": {"on_each_member's_sign": {"agree": 7, "disagree": 0}, "on_each_pair's_order": {"agree": 15, "disagree": 5, "too_close_to_tell": 1}}, "r²SCAN against r²SCAN+rVV10": {"on_each_member's_sign": {"agree": 7, "disagree": 0}, "on_each_pair's_order": {"agree": 18, "disagree": 1, "too_close_to_tell": 2}, "mean_difference": 0.0857, "mean_absolute_difference_as_percent_of_the_mean_size": 6.5, "mean_absolute_difference_in_changes_between_members_as_percent_of_their_mean_size": 42.2}, "PBEsol against r²SCAN+rVV10": {"on_each_member's_sign": {"agree": 7, "disagree": 0}, "on_each_pair's_order": {"agree": 18, "disagree": 1, "too_close_to_tell": 2}, "mean_difference": 0.514, "mean_absolute_difference_as_percent_of_the_mean_size": 6.7, "mean_absolute_difference_in_changes_between_members_as_percent_of_their_mean_size": 37.9}, "LDA against r²SCAN+rVV10": {"on_each_member's_sign": {"agree": 7, "disagree": 0}, "on_each_pair's_order": {"agree": 16, "disagree": 2, "too_close_to_tell": 3}, "mean_difference": 1.16, "mean_absolute_difference_as_percent_of_the_mean_size": 12.1, "mean_absolute_difference_in_changes_between_members_as_percent_of_their_mean_size": 98.6}}}, {"quantity": "the monoclinic phase's static permittivity normal to the film, with its long axis (when stress-free) at about 55° to the film's normal, its twofold axis at about 55° to the film's normal and the normal within its obtuse angle", "methods_and_checks": ["DFT, for one domain at 0 K, from structures that the learned potential PET-MAD proposed. Each functional has its own relaxations. Against measurements, the static permittivity of stress-free cells in r²SCAN+rVV10 had errors of −31 to +145% (8 values) in HfO2 and its alloys and −11 to +27% (6 values) in ZrO2 and its alloys."], "members": [{"member": "1%", "r²SCAN+rVV10": 19.3, "r²SCAN": 19.6, "PBEsol": 20.0, "LDA": 19.1}, {"member": "2%", "r²SCAN+rVV10": 18.8, "r²SCAN": 19.1, "PBEsol": 19.6, "LDA": 18.7}, {"member": "3%", "r²SCAN+rVV10": 18.4, "r²SCAN": 18.7, "PBEsol": 19.3, "LDA": 18.4}], "agreement": {"margin": 0.2, "all methods": {"on_each_member's_sign": {"agree": 3, "disagree": 0}, "on_each_pair's_order": {"agree": 3, "disagree": 0}}, "r²SCAN against r²SCAN+rVV10": {"on_each_member's_sign": {"agree": 3, "disagree": 0}, "on_each_pair's_order": {"agree": 3, "disagree": 0}, "mean_difference": 0.3, "mean_absolute_difference_as_percent_of_the_mean_size": 1.6, "mean_absolute_difference_in_changes_between_members_as_percent_of_their_mean_size": 0.0}, "PBEsol against r²SCAN+rVV10": {"on_each_member's_sign": {"agree": 3, "disagree": 0}, "on_each_pair's_order": {"agree": 3, "disagree": 0}, "mean_difference": 0.8, "mean_absolute_difference_as_percent_of_the_mean_size": 4.2, "mean_absolute_difference_in_changes_between_members_as_percent_of_their_mean_size": 22.2}, "LDA against r²SCAN+rVV10": {"on_each_member's_sign": {"agree": 3, "disagree": 0}, "on_each_pair's_order": {"agree": 3, "disagree": 0}, "mean_difference": -0.1, "mean_absolute_difference_as_percent_of_the_mean_size": 0.5, "mean_absolute_difference_in_changes_between_members_as_percent_of_their_mean_size": 22.2}}}]}